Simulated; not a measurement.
{"material": "amorphous B₅₄Si₄₆ oxide", "nominal_atomic_percent": {"B": 19.78, "O": 63.37, "Si": 16.85}, "how_its_cells_were_made": "The learned potential PET-MAD-S 1.6 cooled 6 melts of about 101 atoms (starting temperature 3800 to 4500 K) at 100 to 120 K/ps, with its pressure corrected to DFT's, to 45% of their starting temperature, and then to 300 K in a few ps. VASP, in r²SCAN+rVV10 without spin, then relaxed each glass's atoms and volume at 0 K. Springs kept the hot anions from pairing. So fast a quench leaves more disorder than a real glass has, and the composition may really crystallise or unmix.", "cell": "Number 2 of 6. One cell's values scatter about the glass's.", "atoms_in_the_cell": {"B": 20, "O": 64, "Si": 17}, "structure": {"method": "A learned potential's quench, last relaxed in r²SCAN+rVV10 by our DFT code.", "cubic_cell_side_angstrom": 11.252, "positions_angstrom": {"B": [[5.93, 6.75, 1.71], [5.96, 10.02, 3.97], [11.08, 9.59, 4.7], [11.2, 5.34, 7.12], [5.88, 2.73, 5.71], [10.64, 7.69, 11.04], [8.15, 2.47, 6.24], [4.38, 9.92, 5.83], [8.63, 1.24, 0.98], [7.15, 8.11, 3.23], [8.51, 6.85, 10.3], [10.64, 10.25, 8.48], [1.28, 4.24, 5.32], [7.04, 4.78, 10.74], [3.34, 0.57, 6.87], [3.44, 1.84, 8.92], [6.93, 8.39, 0.06], [4.18, 7.43, 5.23], [7.93, 6.5, 6.17], [3.01, 6.27, 10.72]], "O": [[8.06, 5.81, 4.99], [2.35, 5.59, 2.41], [6.79, 9.69, 0.5], [1.03, 5.11, 6.34], [8.11, 8.82, 2.56], [5.17, 2.83, 1.57], [6.13, 7.41, 0.55], [3.13, 2.22, 3.16], [10.08, 9.06, 8.11], [10.47, 4.28, 7.6], [6.44, 10.77, 2.92], [11.22, 10.92, 5.05], [2.37, 3.44, 5.42], [0.22, 4.5, 1.59], [4.74, 2.25, 5.16], [4.14, 10.73, 6.91], [4.69, 6.39, 5.91], [0.53, 8.22, 10.51], [4.8, 6.0, 1.83], [2.82, 0.8, 9.55], [11.04, 9.27, 3.38], [0.34, 10.86, 7.69], [2.21, 0.52, 6.09], [10.84, 2.16, 9.11], [2.65, 3.45, 0.91], [8.7, 3.29, 5.29], [3.82, 2.96, 9.6], [7.81, 5.7, 10.12], [7.66, 2.06, 1.45], [6.97, 3.82, 3.32], [1.82, 5.65, 11.07], [10.27, 10.86, 9.65], [0.04, 1.94, 6.51], [0.77, 0.94, 11.16], [0.5, 4.23, 4.2], [4.01, 8.62, 5.87], [6.98, 6.17, 7.1], [9.48, 1.62, 11.25], [5.0, 10.52, 4.77], [10.87, 6.62, 7.44], [8.71, 11.22, 1.5], [4.18, 4.53, 3.91], [2.33, 10.06, 11.15], [6.75, 6.88, 2.81], [6.91, 1.9, 6.05], [11.01, 8.61, 5.66], [8.84, 2.19, 7.37], [7.13, 4.57, 0.84], [8.71, 7.59, 6.4], [4.75, 4.84, 7.96], [4.07, 5.55, 10.3], [3.72, 7.21, 3.96], [3.1, 7.62, 10.85], [6.41, 8.73, 4.21], [6.07, 4.07, 5.91], [1.52, 8.25, 1.7], [11.15, 6.63, 3.2], [3.65, 1.7, 7.59], [9.87, 6.85, 10.29], [6.17, 4.01, 10.02], [3.33, 0.97, 0.88], [10.3, 7.93, 1.1], [7.9, 8.08, 10.42], [9.4, 4.62, 3.13]], "Si": [[5.61, 5.38, 6.73], [8.21, 4.4, 4.2], [10.38, 2.67, 7.65], [2.3, 0.4, 11.02], [3.79, 5.85, 3.07], [3.58, 3.11, 4.42], [0.63, 0.43, 6.33], [10.66, 1.06, 10.29], [4.68, 4.32, 9.47], [3.62, 2.36, 1.62], [1.75, 4.75, 1.16], [0.05, 8.02, 2.38], [10.95, 5.03, 3.05], [1.87, 8.55, 0.13], [10.2, 7.98, 6.9], [7.53, 10.19, 1.85], [6.71, 3.31, 1.79]]}}, "density": {"method": "The volume that VASP's r²SCAN+rVV10 gave after the learned potential's quench.", "known_error": "It was 4% from the measured density (root mean square) in 45 oxide glasses and dense films.", "g_per_cm3": 2.0}, "thermal_conductivity": {"method": "Calculated by the harmonic theory of Allen and Feldman, in r²SCAN+rVV10 without spin, by our plane-wave PAW DFT code. That relaxed the cell's atoms again at its volume, to 0.003 eV/Å, and found its force constants by perturbation theory, at 500 eV and Γ. They were interpolated to 4×4×4 wavevectors, with the long-ranged forces of the Born charges. A mode's diffusivity sums its couplings to the others by the heat flux, and we gave that sum's delta function a Gaussian's standard deviation of 1.8 meV, which is four spacings of the lower half of the modes. The modes have Bose–Einstein statistics, and the structure is frozen at every temperature. Anharmonicity, the long free paths of sound waves, any electrons' heat and a film's interfaces are left out.", "known_error": "It usually reads low, and it failed its check on films. For about 55 bulk oxide glasses at room temperature, it gave a median 0.8 of the measured value, and 0.65 to 1.1 for eight in ten. About a quarter of those were measured as diffusivities, which we multiplied by our own heat capacities. For 19 oxide and nitride films the median was 0.8 too, but that range was 0.5 to 1.6, and it predicted the changes between one laboratory's films no better than assuming none. In–Zn and In–Ga–Zn oxides read 0.45 to 0.75, and no oxide of Hf or Zr could be checked. Other temperatures are nearly unchecked, and the cold values can be much lower still, as Si₃N₄'s was at 100 K.", "at_300_k_w_per_m_k": 0.663, "along_x_y_and_z_at_300_k_w_per_m_k": [0.679, 0.737, 0.572], "by_temperature_w_per_m_k": {"100 K": 0.324, "150 K": 0.447, "200 K": 0.538, "250 K": 0.607, "300 K": 0.663, "400 K": 0.745, "500 K": 0.802, "600 K": 0.843}}, "dielectric_response": {"method": "Perturbation theory in r²SCAN+rVV10 by our DFT code, on a shifted 2×2×2 mesh, with the ions' part from the harmonic modes at Γ. One soft mode can dominate that part in a cell.", "known_error": "These weren't themselves checked against measurements. In 356 oxide cells both constants were a median 2% above those of a method in VASP, whose static constant erred by about 25% against measured oxides. That one was 1.6 to 1.8 times too high for five of nine films with much La or Zr, and only 0.4 to 0.6 of the four highest measured constants, those of Nb₂O₅, SrTa₂O₆, LaLuO₃ and a bismuth borate.", "electronic_dielectric_constant": 2.11, "static_dielectric_constant": 3.5, "mean_born_charges_e": {"B": 2.22, "O": -1.56, "Si": 3.25}}, "run_times": ["r²SCAN+rVV10 relaxation, perturbation theory with a field and Allen–Feldman sums in our DFT code (101 atoms): 411 s on 16 vCPUs (AMD EPYC)."]}